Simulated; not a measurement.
{"formula": "BiAuTe2", "space_group": "R-3m", "property": "Mössbauer parameters", "of": {"nucleus": "197Au"}, "method": {"name": "r²SCAN+rVV10", "program": "dft", "known_error": "Those of linear gold(I) were 11 to 38% too small, and those of square-planar gold(III) up to 1.9 mm/s off, most of all where the measured one is near zero."}, "notes": ["Spin–orbit coupling is left out, which can move the gradients at and beside Bi, Au and Te. In our tests it moved some heavy elements' by next to nothing, and Bi's in Bi₂Se₃ by over half.", "The remaining notes are on the crystal's structure and ground state.", "The ground state's two gaps alone don't show whether spin–orbit coupling has inverted the bands.", "Without spin–orbit coupling, the gap in r²SCAN+rVV10 of a compound of Pb, Bi or Po can be far wider than the real one, as it is in PbTe and Bi₂Te₃.", "With spin–orbit coupling a gap in r²SCAN+rVV10 is usually too narrow, unless the bands are inverted, so it needn't be nearer the real one than the gap without."], "structure": {"cell": {"a": 4.568, "c": 25.364}, "sites": [["Bi", "3a", 0, 0, 0], ["Au", "3b", 0, 0, 0.5], ["Te", "6c", 0, 0, 0.3995]], "relaxed_in": "r²SCAN+rVV10", "starting_structure": "a calculated one from the Alexandria database"}, "values": {"sites": {"Au": {"isomer_shift_mm_per_s": null, "quadrupole_splitting_mm_per_s": -4.15, "Vzz_1e21_V_per_m2": -39.1, "asymmetry": 0, "Vzz_axis": "along c (towards a neighbouring Te)"}}}, "ground_state": {"method": "r²SCAN+rVV10", "program": "dft", "energy_above_hull_meV_per_atom": 196, "magnetic_order": "none"}, "notes_on_the_results": {"notes": ["The parameters are for atoms at rest. Velocities are for the γ ray of 77.3 keV. The splitting has the sign of eQVzz, for the ground level's tabulated quadrupole moment Q of +547 mb (Stone, IAEA, INDC(NDS)-0833, 2021).", "At Au the isomer shift comes out as +1.91 mm/s.", "By Löwdin's projections in the DFT code, Au's d orbitals hold 9.78 electrons, and dxy + dx²−y² − (dxz + dyz)/2 − dz² is +0.18, with z along the axis of Vzz. These counts move charge from anions to cations, so they compare only between sites with like neighbours, and to about 0.03 electron. A positive imbalance makes Vzz more positive, but uneven p orbitals, which aren't counted, often outweigh it.", "The isomer shift is against a source in Pt, from the density at the nucleus by a straight line that is fitted to the measured shifts of 12 sites. It misses those by nearly a fifth of their range, so the shift isn't given as a value.", "The remaining notes are on the crystal's structure and ground state.", "Another structure of this formula, one built by analogy in space group R-3m too but with its atoms arranged differently, lies 98 meV per atom below the crystal."]}, "run_times": {"this_property": ["r²SCAN+rVV10 single point with electric field gradients (4 atoms, 256 k-points): 10 s on 4 vCPUs (Intel Xeon).", "r²SCAN+rVV10 single point (4 atoms, 256 k-points): 15 s on 4 vCPUs (Intel Xeon).", "Together these used 1.7 vCPU-minutes."]}}